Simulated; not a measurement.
{"formula": "Mg2V2O7", "space_group": "P2_1/c", "property": "dielectric response", "method": {"name": "r²SCAN perturbation theory, at 0 K", "program": "dft", "known_error": "In our tests against measurements, in r²SCAN, electronic permittivities under 5, in transition metals' compounds, were typically 10% off (4 crystals), and static ones under 20 were 4% off (85, mostly measured at room temperature)."}, "notes": ["The indices and the reflectance, at normal incidence, hold well below the gap and above the vibrations, and the polarisability is by Clausius and Mossotti's relation. A single permittivity is a mean over directions, and the single index and the reflectance follow from the mean electronic permittivity. The principal indices are listed lowest first, and the birefringence is their spread.", "Tensors have x along a and y in the plane of a and b, and a Born tensor is that of the atom at its site's listed position, with a row for each direction of the field. An element's sites are numbered in the structure's order.", "The listed frequencies are harmonic, at Γ and transverse, with each degenerate set given once. Stability away from Γ wasn't calculated.", "The remaining notes are on the crystal's structure and ground state.", "In our tests on thirteen oxides of pentavalent V, the gap in r²SCAN was from 13% narrower than the measured one to 30% wider, and more often wider."], "values": {"static_permittivity": 8.27, "electronic_permittivity": 3.57, "ionic_permittivity": 4.7, "refractive_index": 1.89, "principal_refractive_indices": [1.818, 1.92, 1.932], "birefringence": 0.114, "reflectance_below_the_gap": 0.095, "electronic_polarisability_Å3_per_formula_unit": 14.2, "static_permittivity_tensor": [[8.17, 0, 1.01], [0, 8.42, 0], [1.01, 0, 8.23]], "electronic_permittivity_tensor": [[3.47, 0, 0.19], [0, 3.73, 0], [0.19, 0, 3.52]], "born_charges_e": [{"site": "Mg1", "mean": 2.6, "tensor": [[2.66, -0.16, 0], [0.01, 2.62, -0.15], [0.3, -0.3, 2.52]]}, {"site": "Mg2", "mean": 2.55, "tensor": [[2.66, -0.21, 0.07], [0.18, 2.53, 0.59], [0.11, 0.79, 2.45]]}, {"site": "V1", "mean": 3.58, "tensor": [[3.21, 0.22, 0.17], [-0.12, 3.76, -0.13], [0.51, -0.35, 3.78]]}, {"site": "V2", "mean": 3.5, "tensor": [[3.29, -0.2, 0.56], [0.24, 4.06, -0.44], [0.13, -0.49, 3.16]]}, {"site": "O1", "mean": -1.76, "tensor": [[-2.49, -0.76, -0.66], [-0.82, -1.41, -0.53], [-0.76, -0.52, -1.36]]}, {"site": "O2", "mean": -1.79, "tensor": [[-2.23, -1.11, -0.24], [-1.25, -2.0, -0.21], [-0.3, -0.21, -1.13]]}, {"site": "O3", "mean": -1.66, "tensor": [[-1.05, 0.25, 0.17], [0.29, -1.68, -0.9], [0.17, -0.98, -2.24]]}, {"site": "O4", "mean": -1.84, "tensor": [[-1.19, -0.5, 0.62], [-0.48, -2.02, 1.09], [0.44, 1.15, -2.32]]}, {"site": "O5", "mean": -1.35, "tensor": [[-0.81, -0.19, 0.2], [-0.25, -1.88, 0.79], [0.29, 0.67, -1.37]]}, {"site": "O6", "mean": -1.97, "tensor": [[-1.49, -0.65, -0.28], [-0.55, -2.35, -1.36], [-0.26, -1.29, -2.08]]}, {"site": "O7", "mean": -1.86, "tensor": [[-2.55, -0.87, -0.61], [-1.03, -1.62, -0.51], [-0.64, -0.49, -1.42]]}], "infrared_active_frequencies_cm-1": [120, 121, 138, 147, 153, 164, 179, 185, 198, 215, 216, 223, 228, 237, 246, 250, 256, 273, 273, 280, 284, 296, 303, 308, 318, 320, 321, 327, 332, 344, 352, 354, 366, 370, 384, 385, 392, 393, 403, 411, 413, 441, 446, 454, 466, 466, 475, 579, 602, 672, 686, 821, 825, 838, 853, 861, 868, 891, 895, 902, 926, 985, 994], "permittivity_that_each_adds": [0.03, 0.0, 0.0, 0.0, 0.01, 0.01, 0.04, 0.04, 0.15, 0.01, 0.04, 0.03, 0.1, 0.01, 0.0, 0.0, 0.18, 0.05, 0.11, 0.0, 0.19, 0.17, 0.07, 0.02, 0.31, 0.03, 0.16, 0.0, 0.62, 0.03, 0.03, 0.01, 0.19, 0.01, 0.02, 0.2, 0.0, 0.17, 0.09, 0.07, 0.1, 0.0, 0.11, 0.01, 0.01, 0.04, 0.0, 0.06, 0.0, 0.18, 0.25, 0.18, 0.14, 0.26, 0.05, 0.01, 0.0, 0.0, 0.0, 0.0, 0.02, 0.03, 0.03], "other_optical_frequencies_cm-1": [118, 119, 130, 131, 135, 136, 151, 160, 169, 174, 187, 202, 208, 209, 212, 223, 236, 237, 246, 252, 266, 272, 276, 290, 298, 315, 318, 323, 325, 331, 346, 347, 353, 362, 364, 364, 373, 388, 388, 394, 412, 412, 425, 431, 432, 435, 440, 445, 457, 465, 578, 610, 643, 652, 821, 834, 844, 856, 863, 891, 901, 916, 923, 929, 969, 999], "highest_polar_longitudinal_frequency_cm-1": 1025}, "measured": ["Measured on Mg2V2O7 (P-1): static permittivity 10.5 (polycrystal, microwave dielectric measurement)."], "structure": {"cell": {"a": 6.602, "b": 8.388, "c": 9.457, "beta": 100.71}, "sites": [["Mg", "4e", 0.1469, 0.1215, 0.4637], ["Mg", "4e", 0.3077, 0.1105, 0.1811], ["V", "4e", 0.1931, 0.02, 0.8143], ["V", "4e", 0.3595, 0.7419, 0.0308], ["O", "4e", 0.0288, 0.0781, 0.2472], ["O", "4e", 0.149, 0.6216, 0.9956], ["O", "4e", 0.1718, 0.1309, 0.9598], ["O", "4e", 0.2519, 0.1406, 0.6845], ["O", "4e", 0.3226, 0.6278, 0.652], ["O", "4e", 0.3917, 0.6297, 0.3767], ["O", "4e", 0.4295, 0.1307, 0.399]], "relaxed_in": "r²SCAN", "starting_structure": "a measured one from the Crystallography Open Database"}, "ground_state": {"method": "r²SCAN", "program": "dft", "energy_above_hull_meV_per_atom": 0, "magnetic_order": "none"}, "notes_on_the_results": {"notes": ["Of the 4.70 that the ions add to the mean permittivity, 0.62 comes from the vibration at 332 cm⁻¹ (kinetic energy 58% Mg and 34% O). The lowest vibration that adds 0.1 or more is at 198 cm⁻¹ (63% O, 22% Mg and 15% V), and adds 0.15. The polar vibrations' mean frequency, weighted by what each adds and taken over inverse squares, is 346 cm⁻¹. That leaves out those under 185 cm⁻¹, which together add only 0.09.", "The lowest optical vibration's kinetic energy is 44% V, 42% O and 15% Mg, and the highest one's 75% O and 25% V.", "The structure's symmetry forbids piezoelectricity."]}, "run_times": {"this_property": ["r²SCAN DFPT Γ-point phonons, permittivity and Born charges with their ground state (44 atoms, 24 k-points, further k-points of its own for the field's response): 3.5 min on 16 vCPUs (AMD EPYC)."]}}